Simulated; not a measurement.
{"title": "Ga(CH₃)₃(g) → Ga(CH₃)₂* + CH₃*, at two bonded surface atoms (bare Ga and bare N) on GaN(10-10), strained by −3.0% in its plane", "sort": "dissociative adsorption", "process": "epitaxy on GaN from the vapour, or its doping, pretreatment or contamination", "equation": "Ga(CH₃)₃(g) → Ga(CH₃)₂* + CH₃*", "surface": "GaN(10-10), strained by −3.0% in its plane: the unreconstructed m-plane. It is clean. The site is two bonded surface atoms (Ga and N), which are bare. In the equation, * marks a group on the surface.", "molecules": ["trimethylgallium"], "series": [{"series": "dissociative adsorption, as the strain changes (reaction: Ga(CH₃)₃(g) → Ga(CH₃)₂* + CH₃*; crystal: GaN; face: (10-10); cover of the other sites: none; at two bonded surface atoms (bare Ga and bare N))", "what_changes": "the strain", "here": "strained by −3.0% in its plane"}, {"series": "dissociative adsorption, as the reaction changes (crystal: GaN; face: (10-10); cover of the other sites: none; strain: strained by −3.0% in its plane; at two bonded surface atoms (bare Ga and bare N))", "what_changes": "the reaction", "here": "Ga(CH₃)₃(g) → Ga(CH₃)₂* + CH₃*"}], "method": {"slab": "The slab has 6 atomic layers, and was built, before its strain, at the bulk's r²SCAN+rVV10 lattice constants. Its lowest two layers are held, as is the underside's ending of H. The top's reconstruction and cover were chosen, and weren't tested against others. For this record DFT relaxed all but the 48 held atoms of the slab's 112 (Ga₄₈N₄₈H₁₆), in a periodic cell of 12.33 by 10.04 Å at 90° (1.24 nm²) that is 25 Å high.", "dft": "Plane-wave PAW DFT in our DFT code, with a cutoff of 510 eV (around which the plane waves fade out), a 2×2 mesh of k-points shifted from Γ by 0.5 and 0.5 of a step, Gaussian smearing of 0.02 eV and a dipole correction. Each gas is one molecule in a box, at the same cutoff. Structures were converged on r²SCAN+rVV10's own forces, to 0.03 eV/Å unless a doubt says otherwise, by our optimiser, in which a learned potential only chooses the next point. Each energy is then a single point with a search for lower electronic states, magnetic ones included. The values in HSE06-D3(BJ), rev-vdW-DF2, RPBE and ωB97M-V are such single points on r²SCAN+rVV10's structures, and not those methods' own minima or saddles. RPBE has no dispersion term, so can put a state that dispersion binds, as it does a large adsorbed molecule, far too high.", "search": "Paths were searched with the potential PET-MAD (PET-MAD-S 1.6, learned from r²SCAN without spin), with D3(BJ) added. From 2 choices of reacting atoms it relaxed 106 poses with the bonds half made, tried to climb from 17 of them to saddles, and drove the bonds from 10 other starts, and found 7 paths, repeats included. The choices were of these sorts: Ga(CH₃)₂ goes to the Ga atom and CH₃ to the N atom; Ga(CH₃)₂ goes to the N atom and CH₃ to the Ga atom. One of the lowest paths was then tried in DFT. A lower path, or another reaction altogether, may exist. Any barrier between the gas and the path's start wasn't searched for in DFT.", "zero_point_terms": "They are harmonic, from the vibrations of 19 atoms at and around the reacting bonds, with all the others held. Each is for r²SCAN+rVV10's own states, and needn't suit a method whose value is between others."}, "known_errors": ["This sort of step missed our check against measurements. Against 3 measured activation energies of hydrides' and HCl's sticking on Si(001) and Ge(001), with zero-point terms added and the lowest of our mechanisms for each, r²SCAN+rVV10 was off by 0.33 eV on average (98% of their mean size), and too low in each. On the same structures the error was 0.26 eV (77%) in HSE06-D3(BJ), 0.21 eV (62%) in rev-vdW-DF2, 0.19 eV (57%) in RPBE. An apparent activation energy of sticking is only a rough measure of the saddle's energy from the gas.", "In 94 random steps of this kind, a second search with two to four times the tries found a path more than 0.1 eV lower, or one with no barrier, in 6, where barriers averaged 1.0 eV. Six slower ones hadn't ended, and neither search can find a mechanism that wasn't among its routes.", "On our structures, mostly of non-metals, VASP's single points repeated 133 of r²SCAN+rVV10's barriers to 0.008 eV on average (1% of their mean size), and 159 reaction energies to 0.012 eV (1%). A finer k-mesh moved such values by under 0.01 eV on average (under 1%), and by 0.17 eV at most.", "Energies are electronic ones, extrapolated to no smearing, with no zero-point, thermal or entropy terms and no spin–orbit coupling. They hold for this slab and coverage, and the slab's size wasn't varied for this case."], "reacting_bonds": {"site_and_mechanism": "Ga(CH₃)₂ goes to the N atom and CH₃ to the Ga atom", "bonds_to_form": ["Ga113–N6", "C114–Ga2"], "bonds_to_break": ["Ga113–C114"]}, "outcome": "No barrier was found along this path. DFT followed it downhill to the reacted state. It starts 0.46 eV below the reactants apart, with the gas's nearest atom 3.2 Å from one of the surface's. The gas can also stay whole, as the adsorbed complex, and the barrier from that is unknown.", "values": [{"quantity": "barrier from the path's start to its end", "definition": "No saddle was found, in r²SCAN+rVV10. The other methods didn't test that.", "eV": {"r²SCAN+rVV10": 0.0}}, {"quantity": "adsorption energy", "definition": "The energy of the adsorbed complex less that of the reactants apart. It's negative where the gas binds, before it reacts. Only places near the reacting sites were searched.", "eV": {"r²SCAN+rVV10": -1.84, "HSE06-D3(BJ)": -1.98, "rev-vdW-DF2": -1.5, "RPBE": -0.24, "ωB97M-V": -1.91}, "agreement": "The slab's 4 methods with dispersion agree on the sign, and span 0.48 eV, or 26% of r²SCAN+rVV10's value. RPBE, without dispersion, has the same sign as r²SCAN+rVV10.", "zero_point_term_to_add_eV": {"r²SCAN+rVV10": 0.05}}, {"quantity": "reaction energy", "definition": "The energy of the path's end less that of the reactants apart. It's negative where the step releases energy. The product is the minimum in which this path ends, and may not be the lowest.", "eV": {"r²SCAN+rVV10": -2.69, "HSE06-D3(BJ)": -2.84, "rev-vdW-DF2": -2.37, "RPBE": -1.22, "ωB97M-V": -2.8}, "agreement": "The slab's 4 methods with dispersion agree on the sign, and span 0.47 eV, or 17% of r²SCAN+rVV10's value. RPBE, without dispersion, has the same sign as r²SCAN+rVV10.", "zero_point_term_to_add_eV": {"r²SCAN+rVV10": 0.07}}], "states": {"about": "All of these are r²SCAN+rVV10's, unless a key names another method. An atom's number is its place in the cell, and a bonded neighbour is any atom within about 1.3 times the sum of the covalent radii, which at a saddle can be a mere contact. Energies count from the surface before the step, with any arriving gas far away. A slab's gap and edges are those of the whole thin slab at its k-points, surface states and underside included, so they aren't the material's own. Those points omit Γ, so they can overstate even the slab's gap, and serve only to compare states. Where a molecule has no bound empty level, its LUMO is a state of its box. The dipole is the whole cell's, and is positive where its positive end is on top.", "in_order": [{"state": "the surface before the step", "is": "a minimum", "bonded_neighbours_Å": {"Ga2": "N6 1.80, N22 1.87, N23 1.88", "N6": "Ga2 1.80, Ga26 1.87, Ga27 1.87"}, "bader_charges_e": {"Ga2": 1.56, "N6": -1.58}, "gap_eV": {"r²SCAN+rVV10": 2.66, "HSE06-D3(BJ)": 3.51}, "band_edges_from_the_vacuum_eV": {"r²SCAN+rVV10": {"highest_filled": -5.97, "lowest_empty": -3.3}, "HSE06-D3(BJ)": {"highest_filled": -6.39, "lowest_empty": -2.88}}, "dipole_e_Å": 0.1}, {"state": "the arriving gas", "is": "a molecule of GaC₃H₉", "lengths_Å": {"Ga113–C114": 1.96}, "bonded_neighbours_Å": {"Ga113": "C118 1.96, C114 1.96, C122 1.96", "C114": "H116 1.09, H117 1.09, H115 1.09, Ga113 1.96"}, "bader_charges_e": {"Ga113": 1.31, "C114": -0.41}, "homo_lumo_gap_eV": {"r²SCAN+rVV10": 5.45, "HSE06-D3(BJ)": 6.18}}, {"state": "the adsorbed complex", "is": "a minimum off the path, the lowest that was found with the gas whole, which may lie at another site", "energy_eV": -1.84, "lengths_Å": {"Ga113–C114": 2.04, "Ga113–N6": 2.07, "Ga113–Ga10": 3.1}, "bonded_neighbours_Å": {"N6": "Ga2 1.84, Ga27 1.92, Ga26 1.92, Ga113 2.07", "Ga10": "N14 1.81, N30 1.89, N31 1.89, Ga113 3.10", "Ga113": "C122 1.97, C114 2.04, C118 2.04, N6 2.07, Ga10 3.10", "C114": "H115 1.10, H116 1.10, H117 1.10, Ga113 2.04"}, "bader_charges_e": {"N6": -1.63, "Ga10": 1.59, "Ga113": 1.37, "C114": -0.46, "sum over the atoms from the gas": -0.04}, "gap_eV": {"r²SCAN+rVV10": 2.67, "HSE06-D3(BJ)": 3.53}, "dipole_e_Å": 0.14, "other_bonds_since_the_reactants": "Ga10–Ga113 formed"}, {"state": "the path's start", "is": "no minimum, but the point from which DFT's free relaxation began, as the potential's search placed it", "energy_eV": -0.46, "lengths_Å": {"Ga113–N6": 3.62, "C114–Ga2": 3.56, "Ga113–C114": 1.97}}, {"state": "the path's end", "is": "a minimum", "energy_eV": -2.69, "lengths_Å": {"Ga113–N6": 1.9, "C114–Ga2": 1.97, "Ga113–C114": 3.3}, "bonded_neighbours_Å": {"Ga2": "N22 1.95, N23 1.96, N6 1.97, C114 1.97", "N6": "Ga113 1.90, Ga27 1.91, Ga26 1.91, Ga2 1.97", "Ga113": "N6 1.90, C122 1.94, C118 1.98", "C114": "H116 1.09, H117 1.09, H115 1.10, Ga2 1.97"}, "bader_charges_e": {"Ga2": 1.57, "N6": -1.67, "Ga113": 1.39, "C114": -0.41, "sum over the atoms from the gas": 0.16}, "gap_eV": {"r²SCAN+rVV10": 2.71, "HSE06-D3(BJ)": 3.56}, "dipole_e_Å": 0.38}]}, "structures": {"about": "Positions in Å of the reacting groups and the atoms that hold them, with the vacuum along +z. The slab is periodic in its plane, so two bonded atoms may be printed a cell apart. The minima and saddles are r²SCAN+rVV10's.", "the path's start": "Ga2 4.62 2.62 13.84; N6 4.62 4.40 14.14; N22 3.09 1.86 13.08; N23 6.16 1.86 13.08; Ga26 3.09 4.96 13.20; Ga27 6.16 4.96 13.20; Ga113 4.58 3.72 17.69; C114 4.47 1.78 17.31; H115 4.43 1.34 18.31; H116 3.56 1.45 16.79; H117 5.34 1.34 16.82; C118 2.92 4.66 18.13; H119 2.56 4.26 19.08; H120 3.07 5.73 18.26; H121 2.14 4.50 17.39; C122 6.35 4.46 18.08; H123 6.96 4.55 17.17; H124 6.30 5.44 18.55; H125 6.88 3.79 18.75", "the path's end": "Ga2 4.61 2.44 14.21; N6 4.63 4.40 14.10; N22 3.12 1.89 13.06; N23 6.12 1.89 13.09; Ga26 3.08 4.95 13.13; Ga27 6.18 4.93 13.11; Ga113 4.75 5.10 15.86; C114 4.38 1.82 16.06; H115 3.90 2.58 16.70; H116 3.74 0.93 16.05; H117 5.32 1.54 16.53; C118 3.44 6.50 16.35; H119 3.35 6.49 17.44; H120 3.67 7.54 16.09; H121 2.47 6.22 15.92; C122 6.10 4.52 17.14; H123 6.72 3.72 16.75; H124 6.74 5.37 17.38; H125 5.62 4.19 18.06"}, "run_times": ["relaxations with the learned potential PET-MAD and D3(BJ) (112 atoms): 26 s on 8 vCPUs (AMD EPYC).", "search for the step's paths with the learned potential PET-MAD and D3(BJ) (125 atoms): 4,453 s on 16 vCPUs (AMD EPYC).", "r²SCAN+rVV10 relaxation in our DFT code, with the learned potential PET-MAD choosing the steps, 3 runs (112 to 125 atoms): 158 to 365 s each on 16 vCPUs (AMD EPYC, Intel Xeon).", "r²SCAN+rVV10 single point in our DFT code, with a search for lower electronic states, 5 runs (112 to 125 atoms): 135 to 386 s each on 16 vCPUs (AMD EPYC, Intel Xeon).", "r²SCAN+rVV10 relaxation of a molecule in our DFT code, with the learned potential PET-MAD choosing the steps (13 atoms): 19 s on 8 vCPUs (AMD EPYC).", "r²SCAN+rVV10 single point of a molecule in our DFT code, with a search for lower electronic states (13 atoms): 30 s on 8 vCPUs (AMD EPYC).", "r²SCAN+rVV10 search for saddles and their ends in our DFT code, with the learned potential PET-MAD choosing the steps (125 atoms): 909 s on 16 vCPUs (Intel Xeon).", "rev-vdW-DF2 single point of a molecule in our DFT code, with a search for lower electronic states (13 atoms): 15 s on 8 vCPUs (AMD EPYC).", "RPBE single point of a molecule in our DFT code, with a search for lower electronic states (13 atoms): 14 s on 8 vCPUs (AMD EPYC).", "HSE06-D3(BJ) single point of a molecule in our DFT code, with a search for lower electronic states (13 atoms): 25 s on 8 vCPUs (AMD EPYC).", "ωB97M-V single point of a molecule in our DFT code, with a search for lower electronic states (13 atoms): 55 s on 8 vCPUs (AMD EPYC).", "rev-vdW-DF2 single point in our DFT code, with a search for lower electronic states (112 atoms): 99 s on 16 vCPUs (AMD EPYC).", "RPBE single point in our DFT code, with a search for lower electronic states (112 atoms): 70 s on 16 vCPUs (AMD EPYC).", "HSE06-D3(BJ) single point in our DFT code, with a search for lower electronic states (112 atoms): 685 s on 16 vCPUs (AMD EPYC).", "ωB97M-V single point in our DFT code, with a search for lower electronic states (112 atoms): 2,513 s on 16 vCPUs (AMD EPYC).", "rev-vdW-DF2 single points on 2 structures in our DFT code, with a search for lower electronic states (125 atoms): 161 s on 16 vCPUs (AMD EPYC).", "RPBE single points on 2 structures in our DFT code, with a search for lower electronic states (125 atoms): 218 s on 16 vCPUs (AMD EPYC).", "HSE06-D3(BJ) single points on 2 structures in our DFT code, with a search for lower electronic states (125 atoms): 1,983 s on 16 vCPUs (Intel Xeon 6975P-C).", "ωB97M-V single points on 2 structures in our DFT code, with a search for lower electronic states (125 atoms): 7,144 s on 16 vCPUs (AMD EPYC).", "r²SCAN+rVV10 force constants by finite differences in our DFT code, 3 runs (112 to 125 atoms): 405 to 3,112 s each on 16 vCPUs (AMD EPYC, Intel Xeon).", "r²SCAN+rVV10 force constants by finite differences in our DFT code (13 atoms): 217 s on 8 vCPUs (AMD EPYC)."]}